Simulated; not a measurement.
{"formula": "LiZnPO4·H2O", "space_group": "Pca2_1", "property": "refractive index and optical absorption", "method": {"name": "r²SCAN by independent particles, moved to HSE06's gap, without excitons, local fields, phonons or spin–orbit coupling", "program": "dft", "known_error": "In our tests on 54 crystals with direct gaps over 1.2 eV, it missed the refractive index measured below the gap by 3% on average, while Abbe numbers were about a quarter too high, and absorption near the edge was often only half the measured."}, "notes": ["The onsets share the error of HSE06's gap. In our tests on 19 crystals other than halides to which it gave over 6 eV, HSE06 missed the measured gap, mostly an edge of absorption, by 0.65 eV on average, and was usually too narrow.", "The remaining notes are on the crystal's structure and ground state.", "The gap in r²SCAN is typically 20 to 30% too narrow, by our tests."], "structure": {"cell": {"a": 16.541, "b": 5.005, "c": 9.951}, "sites": [["Li", "4a", 0.0019, 0.0249, 0], ["Li", "4a", 0.2493, 0.593, 0.2751], ["Zn", "4a", 0.0551, 0.6156, 0.7548], ["Zn", "4a", 0.1925, 0.9625, 0.5222], ["H", "4a", 0.0606, 0.8306, 0.2178], ["H", "4a", 0.1243, 0.8993, 0.1108], ["H", "4a", 0.1257, 0.4292, 0.1754], ["H", "4a", 0.1881, 0.3536, 0.0662], ["P", "4a", 0.093, 0.487, 0.4496], ["P", "4a", 0.1567, 0.0914, 0.8258], ["O", "4a", 0.0469, 0.5254, 0.3163], ["O", "4a", 0.046, 0.6388, 0.5596], ["O", "4a", 0.072, 0.9648, 0.8418], ["O", "4a", 0.0735, 0.9607, 0.1482], ["O", "4a", 0.0986, 0.1875, 0.4833], ["O", "4a", 0.1495, 0.388, 0.7874], ["O", "4a", 0.1766, 0.4856, 0.1359], ["O", "4a", 0.1778, 0.6122, 0.4345], ["O", "4a", 0.2042, 0.9348, 0.7177], ["O", "4a", 0.2024, 0.0724, 0.9602]], "relaxed_in": "r²SCAN", "starting_structure": "a measured one from the Crystallography Open Database"}, "values": {"refractive_index_at_long_wavelengths": 1.56, "electronic_permittivity": 2.45, "refractive_index_at_589_nm": 1.58, "refractive_index_at_589_nm_by_polarisation": {"along a": 1.57, "along b": 1.58, "along c": 1.57}, "birefringence_at_long_wavelengths": 0.003, "birefringence_at_589_nm": 0.003, "abbe_number": 76, "onset_of_direct_absorption_at_1_per_μm_eV": 7.13, "onset_above_band_gap_eV": 0.71, "onset_of_direct_absorption_at_10_per_μm_eV": 7.73, "direct_absorption_at_589_nm_per_μm": 0, "efficiency_of_an_ideal_solar_cell_0.5_μm_thick_by_direct_absorption_percent": 0.0}, "ground_state": {"method": "r²SCAN", "program": "dft", "energy_above_hull_meV_per_atom": 5, "magnetic_order": "none"}, "notes_on_the_results": {"notes": ["Every transition is moved up by 1.36 eV, which makes the least direct gap 6.49 eV, as in HSE06. The band gap in HSE06 is 6.42 eV, and without phonons nothing is absorbed between the two.", "The transition across r²SCAN's least direct gap, at Γ, is forbidden or nearly so: its Kane energy 2|p|²/m is under 0.01 eV. The first transition at that point whose mean Kane energy is 1 eV or more lies 0.80 eV higher.", "Direct absorption that is under 1 per μm, but can still matter in a thick piece, begins at the least direct gap of 6.49 eV.", "Some polarisation reaches 1 per μm at 7.07 eV, and at 7.24 eV all of them do, a spread of 0.17 eV. By axis, it is first reached at 7.10 eV along a, 7.07 eV along b and 7.24 eV along c.", "Up to 13 eV, the mean ε₂, smoothed by 0.1 eV, has a peak of 1.2 at 9.2 eV."]}, "run_times": {"this_property": ["HSE06 single point with band energies (80 atoms, 6 k-points, bands at 6 k-points): 59 s on 32 vCPUs (Intel Xeon).", "r²SCAN single point with independent-particle optics (80 atoms, 30 k-points, 405 bands, k·p interpolation between the k-points): 2.1 min on 16 vCPUs (Intel Xeon).", "r²SCAN single point with independent-particle optics (80 atoms, 30 k-points, 1 k-point for the optics, 131 empty bands): 2.2 min on 16 vCPUs (Intel Xeon).", "Together these used 1.7 vCPU-hours."]}}